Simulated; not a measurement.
{"formula": "VW4Cr5", "space_group": "P4/mmm", "property": "orbital make-up of the electronic states", "method": {"name": "r²SCAN, with Löwdin's projections of the states", "program": "our DFT code", "known_error": "In our tests on 61 crystals, our DFT code and VASP agreed within 0.05 eV on a centre and 1 point on a share nine times in ten, but another choice of orbitals often changes a share by 10 to 60% of itself, and typically moves a centre by 0.1 eV, or by 0.3 for an early metal's d and 0.7 for a metal's p."}, "notes": ["Our DFT code projects the states on free atoms' orbitals, made orthogonal by Löwdin's method, and our own script averages over energy, so counts and shares are approximate.", "A shell's centre is the mean energy of the middle 80% of its filled states, over all its element's atoms, and its marks are the means around their 10% and 90% points. Its count includes its share of the bonds, so a formally empty shell has one too.", "Energies are from the Fermi level, and states are counted down to −17 eV. A shell may have gaps between its marks, so its centre is a mean and needn't be a level. Weight in a distant band can pull a mark far out, and the centre too.", "Densities of states are of both spins, and are converged to about 5%, except beside narrow peaks and in dips. Those at the Fermi level are averaged over about 0.1 eV, so beside a steep edge they take in its tail.", "The rest of the states lies in shells that aren't named, such as most elements' outer s, or in no orbital, as between the atoms. Most metals' empty p shells aren't projected on, so their neighbours' counts and shares take in part of that weight.", "These states are calculated without spin–orbit coupling, which would split W 5d.", "The remaining notes are on the crystal's structure and ground state.", "r²SCAN puts the magnetic metals Cr, Fe and Co too low in energy beside many of their compounds, so one that has been made can seem unstable, most of all where that element is among its competing phases.", "r²SCAN can give a metal moments that are too large, or that the real one lacks, and can choose the wrong order."], "structure": {"cell": {"a": 3.001, "c": 14.973}, "sites": [["V", "1a", 0, 0, 0], ["W", "2g", 0, 0, 0.1977], ["W", "2g", 0, 0, 0.3993], ["Cr", "1d", 0.5, 0.5, 0.5], ["Cr", "2h", 0.5, 0.5, 0.0972], ["Cr", "2h", 0.5, 0.5, 0.2986]], "relaxed_in": "r²SCAN", "starting_structure": "a calculated one from the Alexandria database"}, "values": {"filled_shells": {"V 3d": {"electrons_per_atom": 3.8, "centre_eV": -1.64, "lower_mark_eV": -3.4, "upper_mark_eV": -0.5}, "W 5d": {"electrons_per_atom": 4.9, "centre_eV": -2.99, "lower_mark_eV": -4.9, "upper_mark_eV": -1.2}, "Cr 3d": {"electrons_per_atom": 5.2, "centre_eV": -2.09, "lower_mark_eV": -4.2, "upper_mark_eV": -0.7}}, "states_at_the_fermi_level_per_eV_per_atom": 0.34, "mean_states_per_eV_per_atom_in_ranges_from_the_fermi_level": {"−1.5 to 0 eV": 1.09, "−0.3 to 0 eV": 0.45, "0 to 0.3 eV": 0.31, "0 to 1.5 eV": 0.77}, "shares_at_the_fermi_level_percent": {"Cr 3d": 49, "W 5d": 19, "V 3d": 12, "the rest": 21}, "states_at_the_fermi_level_per_eV_per_atom_of_its_element": {"V 3d": 0.4, "W 5d": 0.16, "Cr 3d": 0.33}}, "ground_state": {"method": "r²SCAN", "program": "our DFT code", "energy_above_hull_meV_per_atom": 147, "magnetic_order": "ferrimagnetic"}, "notes_on_the_results": {"notes": ["Within 1.5 eV of the Fermi level the density of states, per eV and atom and averaged over about 0.1 eV, is highest (1.84) at the upper end of that range. Within 1.5 eV of the Fermi level it is lowest (0.29) at +0.10 eV."]}, "run_times": {"this_property": ["Our DFT code, r²SCAN single point with density of states (10 atoms, 432 k-points, 2,420-point k-mesh for the density of states, spin-polarised): 51 s on 16 vCPUs (AMD EPYC)."]}}